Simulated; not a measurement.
{"material": "RhBi3", "space_group": "Pnma (62)", "method": "Plane-wave PAW DFT in our DFT code, on a perfect, fully ordered crystal, which may really be disordered, or stable only at another pressure or temperature. The main method, r²SCAN, relaxed it at 0 K within its space group, and searched its primitive cell for a lower electronic or magnetic state. Its Fermi surface is in r²SCAN, PBEsol, LAK (the meta-GGA of Lebeda, Aschebrock and Kümmel), HSE06 and r²SCAN with spin–orbit coupling, all from that structure and any moments, with no further search. Spin–orbit coupling is left out unless it's named. The interpolated bands were cut into sheets at a row of energies, for a thermal mean at 295 K, and Chambers's formula was summed over the electrons' semiclassical orbits on them, without magnetic breakdown. Except in any section on phonons, the scattering isn't calculated. Every state is assumed to have either the same mean free path λ or the same relaxation time, whose size then cancels from the weak-field Hall coefficient. In r²SCAN with spin–orbit coupling the sheets are the program's coarser ones, since the run with the usual ones failed. The Hall tensors for assumed scattering in r²SCAN with spin–orbit coupling, at 295 K, and any bands' parts of them, come instead from further runs, in which our own code summed the weak-field limit of Chambers's formula over the sheets' triangles, with no orbits. Those sheets were cut at the usual accuracy. In r²SCAN with spin–orbit coupling that sum took a denser row of energies, since its terms change sharply with energy.", "definitions": "The Hall tensor R is that of E = (R B) × J, and is negative for electrons. Its mean is a third of its trace. The Hall density is 1/|eR|, from that mean, and counts the carriers only for a single round pocket. ρλ is the resistivity times an equal path, and its mean is that of the mean conductivity. The Hall mobility is the size of the mean R over the mean resistivity, so in an anisotropic metal it mixes directions. It's left out where the anisotropy is extreme, or puts it above the mobility for every choice of axes. The ballistic conductance is per area of the named plane. x lies along a, y in the plane of a and b, and z at right angles to both.", "tests": "Our tests, as shares of a Hall tensor's largest component (or of 0.5e-10 m³/C, if that is more), for assumed scattering: in the main method, finer meshes and sheets moved about 4,000 metals' tensors at 0 K by a median 0.3%, about one in 100 by over 10%, and the worst by 56%. Our own sum over the triangles stands in for the orbits where the usual sheets failed, where ρλ differs over tenfold between directions, or where the tensors at 0 and 295 K lie very far apart. In PBEsol, VASP with BoltzTraP2 repeated 131 cells of up to 8 atoms within a median 2.5% for equal paths and 5% for equal times, though a tenth were over about 20% off, and the worst 73%. The finer settings moved the mean transverse magnetoresistance at 100 T nm by a median 0.3% of itself and up to 20%, where it's over 0.001%. HSE06's k-mesh is twice as coarse as the others', and neither it nor the phonons' meshes were tested.", "lab_check": "Our Hall coefficients missed their lab check, which was fixed beforehand for equal paths. In 15 nonmagnetic compounds at room temperature, two of them silicides and none an aluminide, the main method's differed from the measured ones by a median 59%, with one sign wrong, and 5 of 14 elements' signs were wrong too. For equal times the compounds' differed by 57%, with no sign wrong. With the phonons' own scattering they differed by 39%, with no sign wrong, in the 14 that gave a value. Most of the measurements are of films or were read off figures, and three doubtful ones were left out. Other studies of three of our worst misses, which we looked for only afterwards, differ from those used by up to tenfold and lie nearer to ours, so these figures may overstate our errors up to twofold.", "series": ["The Bi–Rh system: Hall coefficients"], "doubts": ["Dispersion may matter to its structure, and was left out, so any weakly bound layers or chains may lie too far apart.", "Some of these results are doubtful; see the notes after them."], "with_the_phonons'_scattering": "Its phonons weren't calculated, so its stability is unchecked too.", "Hall_coefficient_at_295_K_for_assumed_scattering_1e-10_m3_C": {"r²SCAN": {"equal_mean_free_paths": {"field along a": 1.27, "field along b": 1.22, "field along c": 5.08, "mean": 2.52}, "equal_relaxation_times": {"field along a": -2.6, "field along b": -0.254, "field along c": 1.92, "mean": -0.313}}, "PBEsol": {"equal_mean_free_paths": {"field along a": 1.36, "field along b": 1.48, "field along c": 4.78, "mean": 2.54}, "equal_relaxation_times": {"field along a": -1.91, "field along b": 0.775, "field along c": 1.96, "mean": 0.275}}, "LAK": {"equal_mean_free_paths": {"field along a": 0.807, "field along b": 0.993, "field along c": 4.45, "mean": 2.08}, "equal_relaxation_times": {"field along a": -3.25, "field along b": -0.618, "field along c": 1.23, "mean": -0.879}}, "HSE06": {"equal_mean_free_paths": {"field along a": 1.1, "field along b": 0.548, "field along c": 5.68, "mean": 2.44}, "equal_relaxation_times": {"field along a": -2.63, "field along b": -0.898, "field along c": 2.07, "mean": -0.483}}, "r²SCAN with spin–orbit coupling": {"equal_mean_free_paths": {"field along a": 0.029, "field along b": 1.52, "field along c": 0.495, "mean": 0.682}, "equal_relaxation_times": {"field along a": -2.47, "field along b": 1.47, "field along c": -3.29, "mean": -1.43}}}, "its_mean_for_equal_paths": {"sign": "All 5 methods with a value have it positive, though they share that assumption.", "range_across_methods_1e-10_m3_C": 1.86, "as_percent_of_their_mean_size": 91.0, "equal_times_give_the_opposite_sign_in": ["r²SCAN", "LAK", "HSE06", "r²SCAN with spin–orbit coupling"]}, "from_that_mean": {"PBEsol": {"sign": "as of holes", "Hall_density_1e22_per_cm3": 2.46, "Hall_density_per_atom": 0.683, "Hall_mobility_for_each_nm_of_path_cm2_V_s": 1.14}}, "by_band_in_r²SCAN_for_equal_paths": {"about": "The bands near the Fermi level, upwards in energy, but for those with next to no part. Two that a screw axis sticks together on a face of the zone count as one.", "bands": [{"percent_of_the_conductivity": 0.0, "part_of_the_mean_Hall_coefficient_1e-10_m3_C": 0.02}, {"percent_of_the_conductivity": 16.2, "part_of_the_mean_Hall_coefficient_1e-10_m3_C": 5.24}, {"percent_of_the_conductivity": 33.0, "part_of_the_mean_Hall_coefficient_1e-10_m3_C": -0.458}, {"percent_of_the_conductivity": 46.4, "part_of_the_mean_Hall_coefficient_1e-10_m3_C": -0.756}, {"percent_of_the_conductivity": 4.5, "part_of_the_mean_Hall_coefficient_1e-10_m3_C": -1.52}]}, "magnetoresistance": {"about": "The rise of the resistivity in a field, in % and to no finer than 0.001, for equal paths. It depends only on the field times the path. A mean is over fields and currents along x, y and z. These values have no lab check.", "transverse_mean": {"r²SCAN": {"100 T nm": 2.2, "1000 T nm": 58.0}, "PBEsol": {"100 T nm": 2.1, "1000 T nm": 57.0}, "LAK": {"100 T nm": 2.2, "1000 T nm": 57.0}, "HSE06": {"100 T nm": 2.2, "1000 T nm": 57.0}, "r²SCAN with spin–orbit coupling": {"100 T nm": 2.6, "1000 T nm": 79.0}}, "longitudinal_mean": {"r²SCAN": {"100 T nm": 0.94, "1000 T nm": 21.0}, "PBEsol": {"100 T nm": 0.94, "1000 T nm": 21.0}, "LAK": {"100 T nm": 0.94, "1000 T nm": 22.0}, "HSE06": {"100 T nm": 0.93, "1000 T nm": 21.0}, "r²SCAN with spin–orbit coupling": {"100 T nm": 0.74, "1000 T nm": 15.0}}, "in_r²SCAN_at_100_T_nm": {"field along x": {"current along x": 1.2, "current along y": 1.3, "current along z": 3.6}, "field along y": {"current along x": 1.8, "current along y": 0.48, "current along z": 1.7}, "field along z": {"current along x": 3.3, "current along y": 1.6, "current along z": 1.1}}}, "Fermi_surface": {"r²SCAN": {"rho_lambda_1e-16_ohm_m2": {"along a": 32.0, "along b": 15.3, "along c": 28.4, "mean": 22.8}, "mean_speed_1e5_m_s": 4.96, "ballistic_conductance_1e15_S_m2": {"(001)": 0.287, "(100)": 0.258, "(010)": 0.424, "(110)": 0.402, "(101)": 0.28, "(011)": 0.408, "(111)": 0.388}}, "PBEsol": {"rho_lambda_1e-16_ohm_m2": {"along a": 30.2, "along b": 15.0, "along c": 28.8, "mean": 22.3}, "mean_speed_1e5_m_s": 4.77, "ballistic_conductance_1e15_S_m2": {"(001)": 0.289, "(100)": 0.271, "(010)": 0.435, "(110)": 0.413, "(101)": 0.287, "(011)": 0.417, "(111)": 0.398}}, "LAK": {"rho_lambda_1e-16_ohm_m2": {"along a": 33.5, "along b": 15.5, "along c": 28.9, "mean": 23.2}, "mean_speed_1e5_m_s": 5.05, "ballistic_conductance_1e15_S_m2": {"(001)": 0.281, "(100)": 0.249, "(010)": 0.418, "(110)": 0.396, "(101)": 0.271, "(011)": 0.402, "(111)": 0.383}}, "HSE06": {"rho_lambda_1e-16_ohm_m2": {"along a": 30.5, "along b": 15.6, "along c": 28.7, "mean": 22.8}, "mean_speed_1e5_m_s": 5.79, "ballistic_conductance_1e15_S_m2": {"(001)": 0.285, "(100)": 0.266, "(010)": 0.418, "(110)": 0.399, "(101)": 0.283, "(011)": 0.403, "(111)": 0.385}}, "r²SCAN with spin–orbit coupling": {"rho_lambda_1e-16_ohm_m2": {"along a": 50.0, "along b": 14.5, "along c": 47.9, "mean": 27.4}, "mean_speed_1e5_m_s": 3.88, "ballistic_conductance_1e15_S_m2": {"(001)": 0.191, "(100)": 0.176, "(010)": 0.408, "(110)": 0.379, "(101)": 0.191, "(011)": 0.387, "(111)": 0.362}}}, "at_0_K": {"Hall_coefficient_1e-10_m3_C": {"r²SCAN": {"equal_mean_free_paths": {"field along a": 0.902, "field along b": 1.48, "field along c": 5.57, "mean": 2.65}, "equal_relaxation_times": {"field along a": -2.54, "field along b": -0.299, "field along c": 2.16, "mean": -0.226}}}, "largest_change_of_a_component_with_finer_meshes_and_sheets_in_r²SCAN": {"equal_mean_free_paths": {"1e-10_m3_C": 0.026, "percent_of_the_largest_component": 0.5}, "equal_relaxation_times": {"1e-10_m3_C": 0.006, "percent_of_the_largest_component": 0.2}}}, "copper_calculated_likewise": {"Hall_coefficient_at_295_K_1e-10_m3_C": {"with_the_phonons'_scattering": {"r²SCAN": -0.399, "PBEsol": -0.389, "RPBE": -0.477}, "equal_mean_free_paths": {"r²SCAN": -0.357, "PBEsol": -0.358, "LAK": -0.35, "HSE06": -0.375}, "equal_relaxation_times": {"r²SCAN": -0.452, "PBEsol": -0.453, "LAK": -0.444, "HSE06": -0.472}}, "transverse_magnetoresistance_at_100_T_nm_percent": {"r²SCAN": 0.027, "PBEsol": 0.027, "LAK": 0.027, "HSE06": 0.028}}, "structure_in_r²SCAN": {"conventional_cell": {"lengths_A": [8.8644, 4.374, 11.4611], "angles_deg": [90.0, 90.0, 90.0]}, "primitive_vectors_A": [[8.8644, 0.0, 0.0], [0.0, 4.374, 0.0], [0.0, 0.0, 11.4611]], "fractional_sites": [["Rh", 0.1042, 0.25, 0.0159], ["Rh", 0.3958, 0.75, 0.5159], ["Rh", 0.8958, 0.75, 0.9841], ["Rh", 0.6042, 0.25, 0.4841], ["Bi", 0.3158, 0.25, 0.3804], ["Bi", 0.1842, 0.75, 0.8804], ["Bi", 0.6842, 0.75, 0.6196], ["Bi", 0.8158, 0.25, 0.1196], ["Bi", 0.3949, 0.25, 0.6701], ["Bi", 0.1051, 0.75, 0.1701], ["Bi", 0.6051, 0.75, 0.3299], ["Bi", 0.8949, 0.25, 0.8299], ["Bi", 0.4086, 0.25, 0.0799], ["Bi", 0.0914, 0.75, 0.5799], ["Bi", 0.5914, 0.75, 0.9201], ["Bi", 0.9086, 0.25, 0.4201]]}, "notes_on_the_results": {"doubts": ["The mean Hall coefficient's sign depends on the scattering: r²SCAN's for equal paths is the opposite of that for equal times, and so may be wrong.", "In r²SCAN its ρλ differs 2.1-fold between directions, so a polycrystal's Hall coefficient can lie far from this mean."]}, "run_times": ["r²SCAN relaxation of the crystal, with a search for lower electronic states, in our DFT code (16 atoms): 411 s on 32 vCPUs (Intel Xeon).", "r²SCAN Fermi sheets at 295 K, with their orbits in a magnetic field, in our DFT code (16 atoms): 607 s on 16 vCPUs (Intel Xeon).", "r²SCAN Fermi sheets at 0 K, with their orbits in a magnetic field, in our DFT code, 2 runs (16 atoms): 48 to 101 s each on 16 vCPUs (AMD EPYC).", "PBEsol Fermi sheets at 295 K, with their orbits in a magnetic field, in our DFT code (16 atoms): 641 s on 16 vCPUs (Intel Xeon).", "LAK Fermi sheets at 295 K, with their orbits in a magnetic field, in our DFT code (16 atoms): 290 s on 16 vCPUs (AMD EPYC).", "HSE06 Fermi sheets at 295 K, with their orbits in a magnetic field, in our DFT code (16 atoms): 411 s on 16 vCPUs (Intel Xeon).", "r²SCAN with spin–orbit coupling Fermi sheets at 295 K, with their orbits in a magnetic field, in our DFT code, in which at least one calculation stopped for want of memory: 587 s on 16 vCPUs (Intel Xeon).", "r²SCAN with spin–orbit coupling Fermi sheets at 295 K, with their orbits in a magnetic field, in our DFT code (16 atoms): 332 s on 16 vCPUs (Intel Xeon).", "r²SCAN with spin–orbit coupling Fermi sheets at 295 K, for the sum over their triangles, in our DFT code (16 atoms): 159 s on 16 vCPUs (AMD EPYC).", "r²SCAN with spin–orbit coupling Fermi sheets at 295 K, for the sum over their triangles, in our DFT code, in which at least one calculation stopped for want of memory, 2 runs (16 atoms): 377 to 437 s each on 16 vCPUs (Intel Xeon).", "r²SCAN with spin–orbit coupling Fermi sheets at 295 K, for the sum over their triangles, in our DFT code, 2 runs (16 atoms): 808 to 1,930 s each on 32 vCPUs (Intel Xeon)."]}